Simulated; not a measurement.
{"formula": "Dy2FeGa8", "space_group": "P4/mmm", "property": "phonon-limited electrical resistivity", "method": {"name": "An attempt at harmonic phonons and their coupling to the electrons by linear response in r²SCAN, without spin–orbit coupling, and then at the Boltzmann equation, whose result our own script scales to the converged plasma energy", "program": "our DFT code", "known_error": "In our tests it gave 0.35 to 1.6 times the measured resistivities of 37 compounds, and typically 0.85 times, but no crystal in those tests has 4f moments."}, "notes": ["The 4f moments of Dy, which would scatter the carriers too, are left out.", "The remaining notes are on the crystal's structure and ground state.", "Dy is calculated as trivalent, with its 4f electrons held in the core, so their moment and levels are left out. Its PAW file is pslibrary's, regenerated with an added f projector that was set by agreement with VASP.", "r²SCAN puts the magnetic metals Cr, Fe and Co too low in energy beside many of their compounds, so one that has been made can seem unstable, most of all where that element is among its competing phases.", "r²SCAN can give a metal moments that are too large, or that the real one lacks, and can choose the wrong order."], "caution": "Some of these results are doubtful; see the notes after them.", "values": {"resistivity_300K_microohm_cm": null}, "structure": {"cell": {"a": 4.21, "c": 11.09}, "sites": [["Dy", "2g", 0, 0, 0.3077], ["Fe", "1a", 0, 0, 0], ["Ga", "2e", 0, 0.5, 0.5], ["Ga", "2h", 0.5, 0.5, 0.3061], ["Ga", "4i", 0, 0.5, 0.1174]], "relaxed_in": "r²SCAN", "starting_structure": "a calculated one from the Materials Project"}, "ground_state": {"method": "r²SCAN", "program": "our DFT code", "energy_above_hull_meV_per_atom": 16, "magnetic_order_without_4f_moments": "antiferromagnetic"}, "notes_on_the_results": {"notes": ["No value is given. The ground state has moments, which a run in PBEsol didn't keep, and this calculation is of the crystal without them.", "The run's numbers follow all the same. They may be far off.", "Our DFT code relaxed the crystal again in r²SCAN, where its volume is 1.2% smaller. Linear response gave its harmonic phonons and their coupling to the electrons, on a mesh that stands for a supercell 11 Å wide. The electrons' smearing of 0.4 eV, with which the phonons were calculated, can hide a weak charge-density wave. For the sums over the Fermi surface, the phonons and their coupling were interpolated onto a much denser mesh.", "By the Boltzmann equation, phonons give a perfect crystal 21.3 μΩ cm at 300 K, as the inverse of its mean conductivity. It is 16.9 in the plane of a and b, and 44.3 along c.", "Carriers, in r²SCAN: a plasma energy of 4.48 eV, 0.28 states per eV per atom at the Fermi level, and a root mean square speed of 0.69 × 10⁶ m/s. The plasma energy is a root mean square over directions. It is 5.04 in the plane of a and b, and 3.07 along c. The density of states is averaged over much less than 0.1 eV, and a mean over that range differs from it.", "Scattering: λ = 0.35, and λ_tr = 0.37 with each collision counted by how much it turns the current. Half of λ_tr comes from phonons under 12.4 meV. The lifetime, by Drude's formula, is 11.5 fs.", "In μΩ cm, the resistivity is 1207 λ_tr over the square of the plasma energy in eV, times 0.97 for how fully 300 K excites the phonons, and times 0.99 for the rest: the current favours the states that scatter least, and the bands change within kT of the Fermi level. With only the temperature and the phonons' excitation changed, as in Ziman's formula, it rises by 0.353% per K at 300 K, and falls to 3.86 μΩ cm at 77 K, where that formula errs high. Half of the resistivity at 77 K comes from phonons under 11.5 meV.", "The mean free path, weighted by the current, is 8.51 nm. A square wire 8 nm wide along a, the best of three directions at right angles, would have 31.7 μΩ cm, if its walls scatter every electron diffusely. Wires in other directions may differ: in our two tests on cubic metals, they gave up to 7% more in NiAl, and about twice as much in ReO₃.", "By Drude's formula, the resistivity is scaled from the plasma energy on the Fermi surface's mesh to the converged one. The mean free path isn't scaled, and its change with the mesh isn't given. With an eighth of the points on the mesh for the Fermi surface, the resistivity comes out within 1%, and the wire's differs by under 1%. The full mesh's density of states is within 3% of the converged one. The phonons' own mesh wasn't refined. The phonons were calculated directly at none of the wavevectors that would double the primitive cell, so an instability there could be missed."]}, "run_times": {"this_property": ["Our DFT code, r²SCAN single point, 2 runs (11 atoms): 7 s (50 k-points) and 36 s (432 k-points) on 4 vCPUs.", "Our DFT code, r²SCAN relaxation (11 atoms, 196 k-points, 6 steps): 12 s on 16 vCPUs (AMD EPYC).", "Our DFT code, r²SCAN DFPT electron–phonon coupling with its ground state, Boltzmann resistivity and Eliashberg equations (11 atoms, 243 k-points, 9-point q-mesh, 4,608-point fine k- and q-mesh): 28 min on 60 vCPUs (Intel Xeon).", "Together these used 28 vCPU-hours."]}}